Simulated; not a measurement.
{"material": "amorphous SiO₂/largely crystalline HfO₂ with an oxide layer of 50% In and 50% Nb, at 10.9×10¹⁴ cations/cm²", "family": "thinner and thicker dipole layers between amorphous silica and largely crystalline hafnia", "design": {"dopant": "Nb", "codopant": "In", "share": 50, "cations": 12}, "added_cations_1e14_per_cm2": {"In": 5.44, "Nb": 5.44}, "method": "Learned potentials made this structure. NEP89 quenched the two films, and PET-MAD relaxed them, and then, with every mass set to 25 u, melted the middle of the stack at 5000 K, held it at 3200 K for 4.5 ps, cooled it to 1400 K in 9 ps and then to 100 K, and relaxed it. r²SCAN at 500 eV (PAW, Γ point, dipole correction) then relaxed it for up to 12 steps, towards 0.12 eV/Å. Atoms tagged 0 stayed where the potentials put them, and those tagged 2 moved as one body. The undoped stacks' and crystalline oxides' values were calculated beforehand in the DFT code, with the same PAW files. A threshold shift is the vacuum step of a blank, which is the same stack with a layer of HfO₂, less this stack's. The blank's layer has as many cations as this one. What HSE06 adds to the blank is taken from a blank with eight. No cell was tested for whether bonds still join the silica to the hafnia.", "check_against_measurements": "At this dose the method failed its check. With La, Al and Y, mean shifts from the blank were 0.37 V off, where predicting no shift gives 0.29, though the three came out in the measured order. From the stack with no layer, which wasn't the check's zero, they were 0.20 V off. The measured values were interpolated or scaled from other doses, and the other elements and quantities are unchecked at this one. No measured shift was compared for In. No measured shift was compared for Nb.", "limits": "There is no silicon channel, gate metal or fixed charge, and the layer was put at the interface by hand. The potentials have no explicit long-range electrostatics. PET-MAD's energies favour large dipoles more than r²SCAN's do, so it probably exaggerates differences between layers. The slab's free faces can set its gap. The melt's height is fixed by an assumed volume for each oxide, which the added thickness mostly repeats.", "note": "This is one small glass. Its step scatters from glass to glass by 0.6 to 1.2 V, depending on the layer, so only the mean of many is a prediction. A state's shares are as the DFT code divides it among the atoms, and another division would give other shares.", "zero_of_the_shifts": "The blank only adds HfO₂ to HfO₂, which should shift nothing, yet its vacuum step lies 0.41 ± 0.05 V from that of the stack with no layer, for an unknown cause. So the zero of these shifts is unsure by about that much, and those from the blank were mostly more negative than the measured ones. This layer's mean shift is negative from the blank and positive from the stack with no layer, so the calculation doesn't show which way it moves a threshold.", "threshold_shift_of_all_cells_V": {"mean": -0.185, "standard_error": 0.071, "cells": 127, "mean_from_the_stack_with_no_layer": 0.226}, "r2SCAN": {"vacuum_step_hafnia_less_silica_eV": -1.577, "slab_gap_eV": 2.862, "highest_filled_state_shares": {"O": 0.95, "Si": 0.04, "Hf": 0.0, "In": 0.01, "Nb": 0.0}, "lowest_empty_state_shares": {"O": 0.36, "Si": 0.0, "Hf": 0.05, "In": 0.1, "Nb": 0.49}, "threshold_shift_V": -0.227, "largest_force_left_eV_per_angstrom": 0.075, "dopants": {"In": {"effective_coordination_number": 5.03, "oxygen_bond_angstrom": 2.133, "share_of_its_oxygens_on_Si": 0.26, "share_of_its_oxygens_on_Hf": 0.48}, "Nb": {"effective_coordination_number": 4.39, "oxygen_bond_angstrom": 1.9, "share_of_its_oxygens_on_Si": 0.35, "share_of_its_oxygens_on_Hf": 0.38}}, "Si_O_Si_bridges": 40, "oxygens_on_one_Si": 16, "O_O_bonds": 0}, "structure_from_the_learned_potentials": {"cell_angstrom": [10.5, 10.5, 31.0], "elements": "O O Si O O O O O O Si Si O Si Si Si O O O Si O O O Si O O O Si Si O O Si O O O Si O Si O O Si O O O O O Si O Si O Si Si O O Si Si Si O O O O O Si O O O O Si Si O O O O Hf Hf O Hf O O Hf O Hf O O Hf Hf O Hf O Hf O O O O O O Hf O O O O O Hf O Hf O O Hf Hf O O Hf O O O O O O O O O Hf O O O O Hf O O Hf Hf Hf O O Hf O Hf Hf O O O O O Hf O In O O Nb In Nb In O O O O O O Nb O In O In Nb O Nb O O O O In O O O Nb O O O O O O", "tags": "100001000111110101000100000111101001000111011101100111001001000100101010111212121111222121222211111122111121212122212122121122121111222222221122111111111111111111111111111111111111", "positions_angstrom": [[5.426, 4.662, 10.256], [2.27, 1.735, 8.489], [4.449, 5.534, 6.291], [8.019, 7.15, 5.299], [8.524, 3.012, 6.523], [9.812, 7.016, 9.931], [5.318, 6.712, 5.55], [0.569, 9.319, 8.739], [6.514, 10.289, 7.789], [3.017, 0.791, 9.581], [2.684, 6.947, 12.28], [5.808, 8.452, 9.818], [5.586, 1.569, 11.192], [2.177, 7.921, 15.12], [6.81, 8.898, 8.606], [0.412, 0.772, 13.351], [5.598, 1.404, 5.926], [8.313, 9.088, 9.252], [6.651, 0.181, 6.191], [6.735, 7.722, 7.496], [9.37, 0.597, 7.942], [6.528, 0.241, 11.097], [8.494, 4.187, 7.636], [1.124, 5.967, 8.414], [9.398, 8.479, 6.99], [2.342, 7.92, 7.268], [1.857, 1.486, 6.901], [9.636, 3.824, 10.278], [4.385, 1.375, 10.114], [2.526, 5.512, 13.025], [2.144, 4.092, 13.633], [7.057, 4.287, 8.336], [7.742, 3.584, 17.085], [2.818, 5.676, 6.197], [5.484, 4.293, 8.681], [6.698, 2.684, 10.826], [4.62, 2.615, 6.424], [8.17, 0.663, 5.754], [8.886, 5.684, 7.22], [5.605, 7.678, 11.264], [2.368, 8.04, 13.476], [6.776, 6.559, 11.323], [1.88, 10.378, 6.669], [4.132, 7.127, 11.592], [2.228, 2.988, 12.427], [0.688, 6.215, 9.971], [4.791, 5.529, 7.886], [6.72, 4.295, 11.279], [5.4, 9.12, 16.924], [1.972, 9.331, 7.902], [1.638, 6.504, 6.948], [9.987, 2.394, 11.027], [1.977, 0.602, 10.842], [9.829, 3.621, 15.097], [9.27, 1.555, 6.619], [6.573, 7.714, 5.877], [1.693, 6.989, 10.996], [0.367, 1.914, 6.342], [4.869, 4.063, 5.691], [5.899, 8.711, 12.511], [4.868, 2.918, 8.025], [9.285, 6.987, 6.337], [3.149, 9.836, 8.894], [8.472, 9.372, 12.348], [9.59, 3.572, 8.664], [6.321, 9.27, 5.404], [6.939, 9.944, 12.424], [9.541, 9.507, 8.246], [1.743, 9.293, 15.96], [3.066, 2.214, 6.104], [0.45, 4.724, 10.608], [0.346, 6.641, 5.946], [4.958, 4.092, 21.532], [10.377, 1.326, 20.24], [10.295, 0.295, 22.022], [3.173, 0.571, 24.164], [10.182, 8.35, 21.778], [8.423, 9.663, 23.685], [3.01, 6.662, 20.316], [6.672, 7.258, 25.699], [6.594, 1.414, 20.293], [4.868, 5.647, 20.238], [10.157, 5.531, 21.923], [6.714, 6.661, 20.284], [10.173, 5.819, 24.175], [3.169, 4.445, 25.649], [8.426, 3.154, 25.272], [9.289, 6.747, 13.289], [4.924, 8.406, 25.27], [3.387, 8.22, 21.544], [1.424, 6.935, 23.883], [4.922, 1.69, 23.879], [4.924, 6.937, 23.881], [3.171, 9.695, 25.632], [2.425, 4.216, 17.372], [8.451, 9.329, 21.542], [8.039, 7.051, 16.165], [1.594, 0.215, 20.079], [7.028, 1.248, 18.21], [3.028, 5.537, 22.047], [10.172, 7.257, 25.698], [3.173, 5.818, 24.176], [6.588, 0.314, 22.033], [1.438, 4.063, 21.59], [8.471, 0.404, 20.238], [10.129, 2.963, 21.584], [6.672, 5.821, 24.172], [4.851, 9.592, 21.637], [10.177, 2.004, 25.692], [4.984, 0.142, 19.882], [8.423, 8.409, 25.27], [3.751, 1.911, 17.72], [8.428, 4.413, 23.692], [1.427, 1.689, 23.873], [1.419, 9.66, 23.685], [3.2, 0.26, 22.083], [6.675, 9.701, 25.642], [5.07, 2.768, 19.983], [4.928, 9.662, 23.686], [10.178, 4.447, 25.65], [1.485, 9.364, 21.562], [3.173, 2.001, 25.699], [6.761, 5.536, 22.047], [9.381, 2.845, 19.054], [4.919, 4.411, 23.693], [4.922, 3.154, 25.274], [4.953, 5.135, 16.69], [6.674, 4.448, 25.644], [8.125, 5.514, 17.491], [0.711, 4.01, 18.284], [8.513, 4.244, 21.577], [3.174, 3.041, 21.65], [8.422, 6.938, 23.881], [10.175, 0.57, 24.166], [6.673, 2.007, 25.695], [1.423, 8.404, 25.27], [6.673, 0.572, 24.167], [3.176, 7.255, 25.701], [10.172, 9.699, 25.64], [8.424, 1.689, 23.879], [1.463, 7.924, 20.024], [10.371, 0.73, 18.139], [1.426, 3.153, 25.271], [1.423, 4.409, 23.69], [6.412, 2.568, 13.932], [8.327, 4.564, 10.867], [3.582, 7.357, 15.728], [4.908, 7.341, 17.136], [10.201, 6.874, 20.085], [8.662, 1.989, 17.486], [8.634, 7.44, 11.464], [10.106, 8.428, 17.836], [6.923, 2.986, 21.562], [6.434, 8.307, 21.464], [1.404, 2.763, 19.734], [3.179, 3.666, 14.795], [8.74, 2.596, 14.448], [0.033, 9.77, 16.851], [9.753, 8.995, 15.09], [3.259, 1.605, 19.922], [3.845, 7.44, 18.562], [9.063, 0.301, 14.12], [3.992, 3.596, 16.502], [8.379, 7.85, 20.059], [0.984, 1.714, 11.928], [4.975, 1.787, 12.648], [9.254, 5.062, 15.563], [5.425, 2.297, 15.78], [6.519, 4.327, 12.88], [5.284, 0.647, 17.145], [8.03, 5.167, 19.8], [0.6, 3.898, 14.117], [8.939, 0.524, 16.227], [9.553, 7.042, 15.028], [6.487, 6.654, 18.191], [7.043, 0.419, 13.756], [10.361, 3.019, 16.558], [1.489, 5.273, 19.904], [10.001, 5.638, 18.217], [0.956, 6.861, 15.384]]}, "structure_after_r2SCAN": {"cell_angstrom": [10.5, 10.5, 31.0], "elements": "O O Si O O O O O O Si Si O Si Si Si O O O Si O O O Si O O O Si Si O O Si O O O Si O Si O O Si O O O O O Si O Si O Si Si O O Si Si Si O O O O O Si O O O O Si Si O O O O Hf Hf O Hf O O Hf O Hf O O Hf Hf O Hf O Hf O O O O O O Hf O O O O O Hf O Hf O O Hf Hf O O Hf O O O O O O O O O Hf O O O O Hf O O Hf Hf Hf O O Hf O Hf Hf O O O O O Hf O In O O Nb In Nb In O O O O O O Nb O In O In Nb O Nb O O O O In O O O Nb O O O O O O", "tags": "100001000111110101000100000111101001000111011101100111001001000100101010111212121111222121222211111122111121212122212122121122121111222222221122111111111111111111111111111111111111", "positions_angstrom": [[5.424, 4.602, 10.265], [2.27, 1.735, 8.489], [4.449, 5.534, 6.291], [8.019, 7.15, 5.299], [8.524, 3.012, 6.523], [9.8, 6.981, 9.846], [5.318, 6.712, 5.55], [0.569, 9.319, 8.739], [6.514, 10.289, 7.789], [3.009, 0.788, 9.582], [2.732, 6.856, 12.174], [5.813, 8.425, 9.8], [5.63, 1.505, 11.168], [2.427, 7.702, 15.006], [6.81, 8.898, 8.606], [0.563, 0.668, 13.301], [5.598, 1.404, 5.926], [8.312, 9.085, 9.245], [6.651, 0.181, 6.191], [6.735, 7.722, 7.496], [9.37, 0.597, 7.942], [6.58, 0.179, 11.058], [8.494, 4.187, 7.636], [1.124, 5.967, 8.414], [9.398, 8.479, 6.99], [2.342, 7.92, 7.268], [1.857, 1.486, 6.901], [9.649, 3.798, 10.277], [4.388, 1.33, 10.136], [2.604, 5.408, 12.901], [2.373, 3.921, 13.405], [7.057, 4.287, 8.336], [8.014, 3.328, 16.858], [2.818, 5.676, 6.197], [5.484, 4.293, 8.681], [6.732, 2.632, 10.796], [4.62, 2.615, 6.424], [8.17, 0.663, 5.754], [8.886, 5.684, 7.22], [5.612, 7.618, 11.215], [2.507, 7.935, 13.378], [6.766, 6.49, 11.31], [1.88, 10.378, 6.669], [4.15, 7.032, 11.449], [2.506, 2.897, 12.15], [0.677, 6.193, 9.948], [4.791, 5.529, 7.886], [6.736, 4.244, 11.26], [5.695, 8.821, 16.704], [1.972, 9.331, 7.902], [1.638, 6.504, 6.948], [9.995, 2.383, 11.044], [1.918, 0.604, 10.797], [10.05, 3.365, 14.872], [9.27, 1.555, 6.619], [6.573, 7.714, 5.877], [1.676, 6.975, 10.96], [0.367, 1.914, 6.342], [4.869, 4.063, 5.691], [5.88, 8.644, 12.473], [4.868, 2.918, 8.025], [9.285, 6.987, 6.337], [3.149, 9.836, 8.894], [8.474, 9.219, 12.266], [9.59, 3.572, 8.664], [6.321, 9.27, 5.404], [6.955, 9.846, 12.374], [9.541, 9.507, 8.246], [2.048, 9.07, 15.847], [3.066, 2.214, 6.104], [0.451, 4.711, 10.607], [0.346, 6.641, 5.946], [5.251, 3.694, 21.255], [10.639, 0.95, 20.008], [10.566, -0.132, 21.752], [3.474, 0.12, 23.89], [10.472, 7.942, 21.511], [8.724, 9.211, 23.411], [3.307, 6.26, 20.04], [6.973, 6.806, 25.425], [6.882, 1.022, 20.032], [5.162, 5.241, 19.957], [10.448, 5.115, 21.661], [6.991, 6.279, 20.037], [10.474, 5.367, 23.901], [3.47, 3.993, 25.375], [8.727, 2.702, 24.998], [9.566, 6.578, 13.1], [5.225, 7.954, 24.995], [3.689, 7.804, 21.265], [1.725, 6.483, 23.609], [5.222, 1.238, 23.604], [5.224, 6.485, 23.607], [3.472, 9.243, 25.358], [2.705, 3.902, 17.2], [8.739, 8.932, 21.267], [8.34, 6.825, 15.978], [1.852, -0.17, 19.81], [7.277, 0.944, 17.949], [3.34, 5.11, 21.77], [10.472, 6.805, 25.424], [3.474, 5.366, 23.901], [6.88, -0.099, 21.755], [1.746, 3.647, 21.332], [8.754, 0.006, 19.952], [10.433, 2.552, 21.366], [6.973, 5.37, 23.898], [5.137, 9.189, 21.359], [10.478, 1.553, 25.418], [5.27, -0.242, 19.6], [8.724, 7.957, 24.996], [3.947, 1.569, 17.476], [8.729, 3.962, 23.418], [1.728, 1.237, 23.599], [1.719, 9.209, 23.411], [3.489, -0.166, 21.806], [6.976, 9.249, 25.367], [5.364, 2.381, 19.717], [5.229, 9.21, 23.412], [10.479, 3.995, 25.376], [1.777, 8.954, 21.279], [3.474, 1.55, 25.425], [7.053, 5.112, 21.77], [9.584, 2.521, 18.897], [5.22, 3.959, 23.419], [5.223, 2.702, 25.0], [5.198, 4.872, 16.447], [6.974, 3.996, 25.369], [8.425, 5.245, 17.27], [0.995, 3.662, 18.055], [8.814, 3.83, 21.291], [3.469, 2.618, 21.364], [8.722, 6.486, 23.607], [10.476, 0.118, 23.892], [6.974, 1.556, 25.421], [1.724, 7.953, 24.996], [6.974, 0.12, 23.893], [3.476, 6.803, 25.427], [10.473, 9.247, 25.366], [8.725, 1.237, 23.605], [1.753, 7.521, 19.763], [10.637, 0.528, 17.884], [1.727, 2.702, 24.997], [1.724, 3.958, 23.416], [6.658, 2.438, 13.825], [8.336, 4.546, 10.853], [3.843, 7.094, 15.52], [5.202, 7.042, 16.893], [10.482, 6.472, 19.854], [8.907, 1.72, 17.281], [8.643, 7.286, 11.412], [10.369, 8.203, 17.597], [7.232, 2.578, 21.287], [6.72, 7.906, 21.21], [1.657, 2.385, 19.484], [3.382, 3.507, 14.588], [8.908, 2.4, 14.238], [0.305, 9.544, 16.625], [10.066, 8.777, 14.859], [3.528, 1.221, 19.627], [4.157, 7.114, 18.338], [9.212, 0.026, 13.938], [4.25, 3.332, 16.263], [8.666, 7.473, 19.796], [1.031, 1.747, 11.936], [5.103, 1.692, 12.658], [9.551, 4.831, 15.318], [5.646, 2.054, 15.64], [6.578, 4.257, 12.864], [5.505, 0.335, 16.943], [8.35, 4.839, 19.538], [0.806, 3.524, 13.81], [9.172, 0.26, 16.024], [9.84, 6.832, 14.847], [6.766, 6.324, 17.958], [7.157, 0.27, 13.717], [10.605, 2.746, 16.31], [1.774, 4.879, 19.662], [10.317, 5.318, 17.957], [1.222, 6.626, 15.28]]}, "run_times": ["melt and quench of 2 cells with the learned potential PET-MAD, 64 runs (180 atoms): 2,372 to 5,645 s each on 4 vCPUs (AMD EPYC, Intel Xeon).", "r²SCAN relaxation, 128 runs (180 atoms): 135 to 1,018 s each on 16 vCPUs (AMD EPYC, Intel Xeon).", "HSE06 single point, 4 runs (180 atoms): 771 to 895 s each on 16 vCPUs (AMD EPYC)."]}